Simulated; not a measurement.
{"formula": "CaGe3Br8", "space_group": "R-3m", "property": "orbital make-up of the electronic states", "method": {"name": "r²SCAN+rVV10, with Löwdin's projections of the states", "program": "our DFT code", "known_error": "In our tests on 61 crystals, our DFT code and VASP agreed within 0.05 eV on a centre and 1 point on a share nine times in ten, but another choice of orbitals often changes a share by 10 to 60% of itself, and typically moves a centre by 0.1 eV, or by 0.3 for an early metal's d and 0.7 for a metal's p."}, "notes": ["Our DFT code projects the states on free atoms' orbitals, made orthogonal by Löwdin's method, and our own script averages over energy, so counts and shares are approximate.", "A shell's centre is the mean energy of the middle 80% of its filled states, over all its element's atoms, and its marks are the means around their 10% and 90% points. Its count includes its share of the bonds, so a formally empty shell has one too.", "Energies are from the valence-band top, and states are counted down to −17 eV. A shell may have gaps between its marks, so its centre is a mean and needn't be a level. Weight in a distant band can pull a mark far out, and the centre too.", "The shares of the highest filled and the lowest empty state are means over any states that are degenerate with them. Those within 0.3 eV can differ, since a flatter band nearby can outweigh that state.", "The rest of the states lies in shells that aren't named, such as most elements' outer s, or in no orbital, as between the atoms. Most metals' empty p shells aren't projected on, so their neighbours' counts and shares take in part of that weight.", "The empty d shell of Ca is projected on for the shares, and not for the counts.", "The d shell of Ca is wide enough to take in part of the neighbours' states, so its weight in the filled states can be too high.", "These states are calculated without spin–orbit coupling, which would split Br 4p.", "The remaining notes are on the crystal's structure and ground state.", "The gap of a halide in r²SCAN+rVV10 is typically 25 to 35% too narrow, by our tests."], "structure": {"cell": {"a": 8.112, "c": 18.955}, "sites": [["Ca", "3a", 0, 0, 0], ["Ge", "9e", 0.5, 0, 0], ["Br", "6c", 0, 0, 0.2493], ["Br", "18h", 0.1634, 0.8366, 0.5827]], "relaxed_in": "r²SCAN+rVV10", "starting_structure": "a calculated one from the Alexandria database"}, "values": {"filled_shells": {"Ge 4s": {"electrons_per_atom": 2.0, "centre_eV": -6.1, "lower_mark_eV": -8.6, "upper_mark_eV": -0.3}, "Ge 4p": {"electrons_per_atom": 1.6, "centre_eV": null, "lower_mark_eV": null, "upper_mark_eV": -2.4}, "Br 4p": {"electrons_per_atom": 5.4, "centre_eV": -2.27, "lower_mark_eV": -4.0, "upper_mark_eV": -0.9}}, "shares_within_0.3_eV_of_the_valence_band_top_percent": {"Br 4p": 74, "Ge 4s": 24, "Ca 3d": 1, "the rest": 1}, "shares_within_0.3_eV_of_the_conduction_band_bottom_percent": {"Ge 4p": 77, "Br 4p": 11, "the rest": 13}, "shares_of_the_highest_filled_state_percent": {"Br 4p": 76, "Ge 4s": 23, "the rest": 1}, "shares_of_the_lowest_empty_state_percent": {"Ge 4p": 79, "Br 4p": 6, "the rest": 14}}, "ground_state": {"method": "r²SCAN+rVV10", "program": "our DFT code", "energy_above_hull_meV_per_atom": 14, "magnetic_order": "none"}, "notes_on_the_results": {"notes": ["Part of Ge 4p lies far down, among the s bands, which pull its lower mark down to −13.7 eV, and can pull its centre too, which comes out at −4.24 eV, so neither is given as a value.", "The remaining notes are on the crystal's structure and ground state.", "The crystal's relaxation began in space group C2/m with 12 atoms in the primitive cell, and ended within 0.03 Å of the higher symmetry of space group R-3m."]}, "run_times": {"this_property": ["Our DFT code, r²SCAN+rVV10 single point with density of states, 2 runs (12 atoms, 4×4×4 k-mesh, 9×9×9 k-mesh for the density of states): 36 to 53 s each on 16 vCPUs.", "Of these, the runs added for the analysis of the shells (methods run: r²SCAN+rVV10) used 14 vCPU-minutes.", "Of these, the runs added for the analysis of the band edges (methods run: r²SCAN+rVV10) used 9.6 vCPU-minutes.", "A calculation may also rest on runs that weren't added for it."]}}